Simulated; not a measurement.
{"formula": "La2TaRh3Ge4", "space_group": "P-4m2", "property": "electric field gradients and quadrupole couplings", "method": {"name": "r²SCAN", "program": "dft", "known_error": "In our tests on 74 crystals, 83 quadrupole couplings of various elements lay typically 10% from the measured ones, and within 25% four times in five, though small ones can be far off."}, "notes": ["The gradients are for atoms at rest. Vzz is the tensor's principal value of largest size. A coupling is the size of eQVzz/h, for the isotope's tabulated quadrupole moment Q (Stone, IAEA, INDC(NDS)-0833, 2021). A site's number counts its element's sites in the structure's order.", "Spin–orbit coupling is left out, which can move the gradients at and beside Ta. In our tests it moved some heavy elements' by next to nothing, and Bi's in Bi₂Se₃ by over half."], "caution": "Some of these results are doubtful; see the notes after them.", "structure": {"cell": {"a": 4.224, "c": 10.787}, "sites": [["La", "2g", 0, 0.5, 0.2618], ["Ta", "1a", 0, 0, 0], ["Rh", "1b", 0.5, 0.5, 0], ["Rh", "2g", 0, 0.5, 0.6203], ["Ge", "1c", 0.5, 0.5, 0.5], ["Ge", "1d", 0, 0, 0.5], ["Ge", "2g", 0, 0.5, 0.855]], "relaxed_in": "r²SCAN", "starting_structure": "a calculated one from the Alexandria database"}, "values": {"sites": {"La": {"Vzz_1e21_V_per_m2": 3.13, "asymmetry": 0.71, "Vzz_axis": "along c", "isotope": "139La", "quadrupole_coupling_size_MHz": 15.6, "highest_NQR_line_MHz": 3.16}, "Ta": {"Vzz_1e21_V_per_m2": 4.67, "asymmetry": 0.0, "isotope": "181Ta", "quadrupole_coupling_size_MHz": 358, "highest_NQR_line_MHz": 76.7}, "Rh1": {"Vzz_1e21_V_per_m2": 4.97, "asymmetry": 0.0}, "Rh2": {"Vzz_1e21_V_per_m2": -5.51, "asymmetry": 0.03}, "Ge1": {"Vzz_1e21_V_per_m2": -7.48, "asymmetry": 0.0, "isotope": "73Ge", "quadrupole_coupling_size_MHz": 35.4, "highest_NQR_line_MHz": 5.91}, "Ge2": {"Vzz_1e21_V_per_m2": -8.03, "asymmetry": 0.0, "isotope": "73Ge", "quadrupole_coupling_size_MHz": 38.0, "highest_NQR_line_MHz": 6.34}, "Ge3": {"Vzz_1e21_V_per_m2": 7.1, "asymmetry": 0.62, "isotope": "73Ge", "quadrupole_coupling_size_MHz": 33.6, "highest_NQR_line_MHz": 5.42}}}, "ground_state": {"method": "r²SCAN", "program": "dft", "energy_above_hull_meV_per_atom": 95, "magnetic_order": "none"}, "notes_on_the_results": {"notes": ["At Ta, Rh1, Rh2, Ge1, Ge2 and Ge3, a coarser mesh of k-points may change the gradient by up to a quarter, or by 0.04 × 10²¹ V/m² where it is small."]}, "run_times": {"this_property": ["r²SCAN single point with electric field gradients (10 atoms, 1,960 k-points): 39 s on 16 vCPUs (Intel Xeon).", "r²SCAN single point with electric field gradients (10 atoms, 968 k-points): 37 s on 4 vCPUs (AMD EPYC).", "Together these used 13 vCPU-minutes."]}}